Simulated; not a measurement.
{"formula": "PbCrTeO6", "space_group": "C2", "property": "magnetic ground state among collinear orders", "method": {"name": "r²SCAN", "program": "dft", "known_error": "On insulators without a U in our tests, it told rightly whether a magnet has a net moment or is an antiferromagnet in 124 of 135, missed measured ordered moments by 0.4 μB on average, and gave an order to 9 of 22 that really have none. Its competing phases and elements may have used any of our builds. Put on one zero, their energies agreed within 0.13 meV per atom in nine of ten, but about one magnetic run in fifty ended in another state."}, "notes": ["The moments are spins alone, and a site's is that within a sphere whose radius is about 0.4 of its atom's shortest bond.", "A label such as O3 counts that element's sites, in the structure's order.", "The values with spin–orbit coupling rest on a further run, with no atom moved and the spins started along c. All the others leave it out."], "caution": "Some of these results are doubtful; see the notes after them.", "values": {"magnetic_order": "antiferromagnetic", "kind_of_order_is_decided_in_this_method": true, "net_moment_μB_per_formula_unit": 0.0, "site_moments_μB": {"Cr": [1.65, -1.65], "O3": [0.05, -0.05]}, "with_spin_orbit": {"sizes_of_spin_moments_μB": {"Cr": 1.65}}, "without_it_on_the_same_k_points": {"sizes_of_spin_moments_μB": {"Cr": 1.65}}, "list_of_orders": [{"order": "the ground state's order (spins opposed in half of the Cr–Cr pairs at 5.11 Å and none at 5.39 Å)", "energy_meV_per_magnetic_atom": -3.1}, {"order": "spins opposed in half of the Cr–Cr pairs at 5.11 Å and all at 5.39 Å", "energy_meV_per_magnetic_atom": -1.7}, {"order": "spins opposed in all of the Cr–Cr pairs at 5.11 Å and all at 5.39 Å", "energy_meV_per_magnetic_atom": -1.4}, {"order": "spins opposed in all of the Cr–Cr pairs at 5.11 Å and none at 5.39 Å", "energy_meV_per_magnetic_atom": -0.9}, {"order": "parallel spins", "energy_meV_per_magnetic_atom": 0}]}, "structure": {"cell": {"a": 5.195, "b": 8.806, "c": 5.386, "beta": 91.21}, "sites": [["Pb", "2a", 0, 0, 0], ["Cr", "2b", 0, 0.6675, 0.5], ["Te", "2b", 0, 0.3258, 0.5], ["O", "4c", 0.1176, 0.4936, 0.6988], ["O", "4c", 0.1919, 0.1837, 0.7019], ["O", "4c", 0.1927, 0.7955, 0.7009]], "relaxed_in": "r²SCAN", "starting_structure": "a calculated one from the Alexandria database"}, "ground_state": {"method": "r²SCAN", "program": "dft", "energy_above_hull_meV_per_atom": 18}, "notes_on_the_results": {"notes": ["By their coarse meshes of k-points, the list's energies can be several meV off.", "Spins are opposed in half of the Cr–Cr pairs at 5.11 Å and in all at 5.19 Å. The spins form alternating (110) layers, 4.5 Å apart.", "This is the lowest state found from seven collinear starts. The list's distances and energies, per Cr, are from rougher runs with fewer k-points, on the structure relaxed from parallel spins. With the two compared states relaxed and with the full k-points, this state lies 3.2 meV per Cr below parallel spins. The list leaves out further states, from +3.1 up.", "Without a U, the gap in r²SCAN of a compound with moments on an open d shell can be several times too narrow."]}}